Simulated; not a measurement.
{"formula": "CrCl3", "space_group": "C2/m", "property": "electronic permittivity and Born charges", "method": {"name": "HSE06 perturbation theory, with the ions held, on the structure from r²SCAN+U+rVV10 (U = 1 eV on Cr), in its magnetic order", "program": "dft", "known_error": "In our tests of HSE06 on 15 magnetic insulators, beside four in which it gave no value or didn't finish, the electronic permittivity was typically 6% from the measured one, and no crystal's mean error was much over 10%, except in two compounds of Eu, whose values were 20 and 51% too high, but no tested crystal was made of layers or chains."}, "notes": ["The indices and the reflectance, at normal incidence, hold well below the gap and above the vibrations, and the polarisability is by Clausius and Mossotti's relation. A single permittivity is a mean over directions, and the single index and the reflectance follow from the mean electronic permittivity. The principal indices are listed lowest first, and the birefringence is their spread.", "Tensors have x along a and y in the plane of a and b, and a Born tensor is that of the atom at its site's listed position, with a row for each direction of the field. An element's sites are numbered in the structure's order.", "The structure's stability wasn't tested in HSE06.", "The remaining notes are on the crystal's structure and ground state.", "In our tests on five chlorides and bromides, the gap in r²SCAN with a U was up to 1.5 eV too narrow.", "r²SCAN+U+rVV10 can choose the wrong magnetic order, or give one to a crystal that really has none."], "caution": "The crystal's structure or ground state is in some doubt; see the notes after the results.", "structure": {"cell": {"a": 5.976, "b": 10.345, "c": 6.086, "beta": 108.55}, "sites": [["Cr", "4g", 0, 0.1666, 0], ["Cl", "4i", 0.2211, 0, 0.2331], ["Cl", "8j", 0.251, 0.3236, 0.2307]], "relaxed_in": "r²SCAN+U+rVV10 (U = 1 eV on Cr)", "starting_structure": "a calculated one from the Materials Project"}, "values": {"electronic_permittivity": 3.7, "refractive_index": 1.92, "principal_refractive_indices": [1.764, 1.999, 1.999], "birefringence": 0.235, "reflectance_below_the_gap": 0.1, "electronic_polarisability_Å3_per_formula_unit": 10.1, "electronic_permittivity_tensor": [[4.0, 0, -0.01], [0, 4.0, 0], [-0.01, 0, 3.11]], "born_charges_e": [{"site": "Cr", "mean": 2.62, "tensor": [[3.15, 0, -0.01], [0, 3.14, 0], [-0.01, 0, 1.57]]}, {"site": "Cl1", "mean": -0.87, "tensor": [[-0.45, 0, -0.35], [0, -1.65, 0], [-0.29, 0, -0.52]]}, {"site": "Cl2", "mean": -0.87, "tensor": [[-1.35, -0.52, 0.18], [-0.51, -0.74, -0.3], [0.15, -0.25, -0.52]]}]}, "measured": ["Measured: refractive index 2 (at 589 nm, only one index listed)."], "ground_state": {"method": "r²SCAN+U+rVV10", "program": "dft", "energy_above_hull_meV_per_atom": 0, "magnetic_order": "ferromagnetic", "kind_of_order_is_decided_in_this_method": false}, "notes_on_the_results": {"notes": ["Light that passes straight through the layers has indices of 1.999 and 1.999, which differ by 0.000.", "The remaining notes are on the crystal's structure and ground state.", "The magnetic order is undecided, since the lowest states are too close to rank with confidence.", "The gap depends on the order: in r²SCAN+U+rVV10 and on the same k-points, another state, with opposed spins and no net moment, has a gap that is 0.20 eV wider."]}, "run_times": {"this_property": ["HSE06 single point (8 atoms, 3×3×3 k-mesh, spin-polarised): 13 s on 16 vCPUs (AMD EPYC).", "HSE06 DFPT permittivity and Born charges with their ground state (8 atoms, 3×3×3 k-mesh, further k-points of its own for the field's response, spin-polarised): 2.2 min on 16 vCPUs (AMD EPYC).", "Together these used 39 vCPU-minutes."]}}